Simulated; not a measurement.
{"formula": "V3CrB4", "space_group": "Pmm2", "property": "plasma frequency and Fermi velocity", "method": {"name": "r²SCAN", "program": "The DFT code and BoltzTraP2 26.3.1", "known_error": "In our tests on 28 metals, its plasma frequencies missed the measured ones by 13% in the median and were mostly too high, most of all in the magnets Fe and FeSn, at 1.7 and 2.6 times the measured."}, "notes": ["BoltzTraP2 interpolated the bands from 480 irreducible k-points. The sums over the Fermi surface are at 300 K, without spin–orbit coupling. The plasma frequency is Drude's, unscreened. All electrons are taken to have one mean free path λ, which isn't calculated. Correlations that make electrons heavier are left out.", "The remaining notes are on the crystal's structure and ground state.", "r²SCAN puts the magnetic metals Cr, Fe and Co too low in energy beside many of their compounds, so one that has been made can seem unstable, most of all where that element is among its competing phases."], "values": {"plasma_frequency_eV": 4.1, "rms_fermi_velocity_1e5_m_per_s": 3.83, "resistivity_times_mean_free_path_1e-16_ohm_m2": 12.1, "lowest_plasma_frequency_eV": 3.44, "highest_plasma_frequency_eV": 5.01, "resistivity_times_mean_free_path_along_best_axis_1e-16_ohm_m2": 8.65, "resistivity_times_mean_free_path_along_worst_axis_1e-16_ohm_m2": 16.1}, "structure": {"cell": {"a": 2.944, "b": 3.004, "c": 7.933}, "sites": [["V", "1a", 0, 0, 0], ["V", "1b", 0, 0.5, 0.4959], ["V", "1c", 0.5, 0, 0.7035], ["Cr", "1d", 0.5, 0.5, 0.2025], ["B", "1a", 0, 0, 0.2852], ["B", "1b", 0, 0.5, 0.7884], ["B", "1c", 0.5, 0, 0.4109], ["B", "1d", 0.5, 0.5, 0.9154]], "relaxed_in": "r²SCAN", "starting_structure": "a guess, made by putting other elements into another crystal's structure, and relaxing or resizing it with learned potentials"}, "ground_state": {"method": "r²SCAN", "program": "dft", "energy_above_hull_meV_per_atom": 1, "magnetic_order": "none"}, "notes_on_the_results": {"notes": ["The plasma frequency is 5.01 eV along c, 3.68 along a and 3.44 along b, with a root mean square of 4.10. On their own k-mesh, these sums have 0.39 states per eV and atom at the Fermi level.", "The resistivity times λ is 8.65 × 10⁻¹⁶ Ω m² along c, 14.1 along a and 16.1 along b, with a harmonic mean of 12.1."]}, "run_times": {"this_property": ["r²SCAN single point with band energies (8 atoms, 616 k-points, bands at 180 k-points): 16 s on 4 vCPUs (AMD EPYC).", "r²SCAN single point with band energies, 2 runs (8 atoms, 616 k-points): 10 s (bands at 480 k-points) and 11 s (bands at 320 k-points) on 16 vCPUs (AMD EPYC).", "BoltzTraP2, band interpolation and Boltzmann transport, 2 runs (8 atoms, 6 bands): 5 s (180 irreducible k-points) and 5 s (480 irreducible k-points) on 4 vCPUs (Intel Xeon).", "Together these used 7.3 vCPU-minutes."]}}